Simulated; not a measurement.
{"formula": "Bi3AsS6", "space_group": "P2_1/m", "property": "surface energy and band edges", "of": {"face": "(1 0 -2)", "termination": "S, with S at 0.42 Å and BiAsS2 at 0.69 Å beneath it as cut"}, "method": {"name": "r²SCAN+rVV10 on a slab, with HSE06 for the band edges that are marked so", "program": "dft", "known_error": "In our tests on ten faces, ionisation energies were on average 0.4 eV off in HSE06 and 0.8 in r²SCAN, and up to 1.1 and 1.7 too low (MgO), and seven faces' affinities 0.3 and 0.4 eV off on average, and up to 0.9 and 1.2; the surface energy is untested."}, "notes": ["The band edges are the crystal's own, and leave out the face's states in the gap.", "Layers, chains or molecules can stay where the learned potential left them, with forces under the limit, so the outer atoms' moves are unsure.", "The cut breaks 2.2 Bi–S (2.87 Å) bonds per nm², besides 2.2 Bi–S (3.29 Å) contacts, for the two new faces together.", "The slab is bare and stoichiometric. A learned potential (PET-OMat) chose its cut and starting positions, from which r²SCAN+rVV10 relaxed it, with its middle held. A reconstruction may have been missed.", "The remaining notes are on the crystal's structure and ground state.", "The ground state's two gaps alone don't show whether spin–orbit coupling has inverted the bands.", "Without spin–orbit coupling, the gap in r²SCAN+rVV10 of a compound of Pb, Bi or Po can be far wider than the real one, as it is in PbTe and Bi₂Te₃."], "caution": "Some of these results are doubtful; see the notes after them.", "structure": {"cell": {"a": 11.838, "b": 3.875, "c": 11.789, "beta": 108.04}, "sites": [["Bi", "2e", 0.0411, 0.25, 0.3344], ["Bi", "2e", 0.4315, 0.25, 0.8499], ["Bi", "2e", 0.6553, 0.25, 0.5718], ["As", "2e", 0.8092, 0.25, 0.0406], ["S", "2e", 0.0577, 0.25, 0.8986], ["S", "2e", 0.2282, 0.25, 0.2622], ["S", "2e", 0.3945, 0.25, 0.0667], ["S", "2e", 0.4352, 0.25, 0.6079], ["S", "2e", 0.7528, 0.25, 0.2061], ["S", "2e", 0.8723, 0.25, 0.5096]], "relaxed_in": "r²SCAN+rVV10", "starting_structure": "a calculated one from the Alexandria database", "slab": {"atoms": 60, "thickness_A": 17.3, "surface_cell": {"a": 3.88, "b": 22.95, "gamma": 90.0}}}, "values": {"surface_energy_J_per_m2": 0.27, "ionisation_energy_eV": 5.76, "electron_affinity_eV": 5.08, "ionisation_energy_hse06_eV": 5.97, "electron_affinity_hse06_eV": 4.91, "gap_at_face_eV": 0.26, "filled_surface_states_above_valence_top_eV": 0.32, "empty_surface_states_below_conduction_bottom_eV": 0.1, "tensile_surface_stress_averaged_over_directions_N_per_m": -0.2, "outer_atoms_move_out_from_slab_middle_A": {"S": 0.09}}, "ground_state": {"method": "r²SCAN+rVV10", "program": "dft", "energy_above_hull_meV_per_atom": 71, "magnetic_order": "none"}, "notes_on_the_results": {"notes": ["The values leave out spin–orbit coupling, which takes the crystal's gap from 0.68 to 0.60 eV, and can move both band edges. If it inverts the bands, the real face may have states that cross the gap."]}, "run_times": {"this_property": ["The learned potential PET-OMat, first guess at the structure, which DFT may not use (20 atoms): 15 s on 4 vCPUs (AMD EPYC).", "The learned potential PET-OMat, screening and relaxations of candidate slabs, 3 runs (at most 128 atoms): from 72 s (1 face) to 6.2 min (12 faces) on 16 vCPUs (Intel Xeon), summing to 8.7 min.", "r²SCAN+rVV10 relaxation in a fixed cell, 6 runs (cell with vacuum): from 24 s (20 atoms, 12 k-points, 6 steps) to 96 s (60 atoms, 12 k-points, 9 steps) on 16 vCPUs (Intel Xeon), summing to 5.9 min.", "r²SCAN+rVV10 single point, 12 runs: from 8 s (40 atoms, 5 k-points, cell with vacuum) to 93 s (60 atoms, 24 k-points, cell with vacuum) on 16 vCPUs (Intel Xeon), summing to 6.8 min.", "r²SCAN+rVV10 single point (20 atoms, 10 k-points, cell with vacuum): 29 s on 4 vCPUs (Intel Xeon).", "r²SCAN+rVV10 single point with band energies, 5 runs: from 10 s (20 atoms, 36 k-points, bands at 1 k-point) to 2.3 min (60 atoms, 16 k-points, bands at 15 k-points, cell with vacuum) on 16 vCPUs (Intel Xeon), summing to 5.4 min.", "HSE06 single point with band energies (20 atoms, 36 k-points, bands at 3 k-points): 27 s on 32 vCPUs (AMD EPYC).", "HSE06 single point, 3 runs (cell with vacuum): from 51 s (20 atoms, 10 k-points) to 2.6 min (40 atoms, 10 k-points) on 16 vCPUs (Intel Xeon), summing to 5.8 min.", "Together these used 9.0 vCPU-hours.", "These runs were for 3 cuts of its faces together."]}}